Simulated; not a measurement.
{"formula": "Ca3AuGa2", "space_group": "Cmmm", "property": "plasma frequency and Fermi velocity", "method": {"name": "r²SCAN", "program": "The DFT code and BoltzTraP2 26.3.1", "known_error": "In our tests on 28 metals, its plasma frequencies missed the measured ones by 13% in the median and were mostly too high, most of all in the magnets Fe and FeSn, at 1.7 and 2.6 times the measured."}, "notes": ["BoltzTraP2 interpolated the bands from 1573 irreducible k-points. The sums over the Fermi surface are at 300 K, without spin–orbit coupling. The plasma frequency is Drude's, unscreened. All electrons are taken to have one mean free path λ, which isn't calculated. Correlations that make electrons heavier are left out."], "structure": {"cell": {"a": 5.112, "b": 15.49, "c": 3.642}, "sites": [["Ca", "2a", 0, 0, 0], ["Ca", "4i", 0, 0.3391, 0], ["Au", "2c", 0.5, 0, 0.5], ["Ga", "4j", 0, 0.1756, 0.5]], "relaxed_in": "r²SCAN", "starting_structure": "a calculated one from the Alexandria database"}, "values": {"plasma_frequency_eV": 5.62, "rms_fermi_velocity_1e5_m_per_s": 7.71, "resistivity_times_mean_free_path_1e-16_ohm_m2": 12.7, "lowest_plasma_frequency_eV": 5.31, "highest_plasma_frequency_eV": 6.12, "resistivity_times_mean_free_path_along_best_axis_1e-16_ohm_m2": 10.4, "resistivity_times_mean_free_path_along_worst_axis_1e-16_ohm_m2": 14.8}, "ground_state": {"method": "r²SCAN", "program": "dft", "energy_above_hull_meV_per_atom": 51, "magnetic_order": "none"}, "notes_on_the_results": {"notes": ["The plasma frequency is 6.12 eV along c, 5.39 along a and 5.31 along b, with a root mean square of 5.62. On their own k-mesh, these sums have 0.49 states per eV and atom at the Fermi level.", "The resistivity times λ is 10.4 × 10⁻¹⁶ Ω m² along c, 13.6 along a and 14.8 along b, with a harmonic mean of 12.7."]}, "run_times": {"this_property": ["r²SCAN single point with band energies (6 atoms, 320 k-points, bands at 100 k-points): 18 s on 4 vCPUs (AMD EPYC).", "r²SCAN single point with band energies, 6 runs (6 atoms, 320 k-points): from 8 s (bands at 238 k-points) to 21 s (bands at 1,573 k-points) on 16 vCPUs (AMD EPYC), summing to 68 s.", "BoltzTraP2, band interpolation and Boltzmann transport, 4 runs (6 atoms, 4 bands): from 9 s (238 irreducible k-points) to 21 s (1,573 irreducible k-points) on 4 vCPUs (AMD EPYC), summing to 51 s.", "Together these used 23 vCPU-minutes."]}}